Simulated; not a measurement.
{"material": "amorphous Al₀.₅Sc₀.₅O₁.₂₉N₀.₁₄ on GaN", "family": "amorphous insulators on GaN and silicon carbide", "design": {"channel": "GaN", "host": "Sc", "guest": "Al", "share": 0.5, "nitrogen": 0.1}, "what": "band alignment of amorphous Al₀.₅Sc₀.₅O₁.₂₉N₀.₁₄ on GaN(0001)", "method": "The line-up is the mean of 10 stacks in r²SCAN, and the insulator's edges are the median of 6 vibrating cells in dielectric-dependent PBE0. All were quenched with the learned potential PET-MAD. The channel's edges are HSE06's, with spin–orbit coupling. The code is our DFT code, but for the channel's lattice and spin–orbit shift and the permittivity, which are VASP's. The interfaces are abrupt, with no interlayer. A stack has a gap if r²SCAN gives it over 0.3 eV at its one k-point. The others are averaged in, and the barriers are unsound if they are the majority. The optical permittivity is from r²SCAN in VASP.", "check_against_measurements": {"summary": "Barriers for holes were compared with 18 photoemission values from three groups, mostly of simple oxides on GaN. A change of insulator within one group's values was 0.63 eV off, against 1.03 eV for predicting no change, but among the metal oxides alone it was hardly better than predicting no change. Barriers for electrons failed the same check (1.6 eV off, no better than no change), and oxynitrides, the interface's own dipole and the other properties are unchecked.", "properties": {"barrier for holes": {"bar": "missed, with an error in a change of 0.63 eV, where 0.5 was allowed and predicting no change gives 1.03", "least_change_taken_as_resolved": "0.65 eV"}}, "failed": {"barrier for electrons": "an error in a change of 1.63 eV, against a bar of 0.50 and 1.60 for predicting no change"}}, "known_limit": "Against 12 measured cases on GaN and SiC, ten of this method's conduction edges were within about 0.8 eV, as often high as low. MgO's was about 3 eV too low, and that of an oxide of Al and Ti 1.5 eV too high. So a change in the barrier for electrons between insulators was no better than predicting none.", "caveats": ["By our own rule, a cell is partly crystallised if its cations' strongest Bragg peak is over half a perfect crystal's. Glassy ones have 0.15 to 0.4 of it, and some lie between.", "The hybrid's gaps of these glasses can miss those of real films by about 2 eV either way. Silica's is 9.9 eV against a measured 8.9 (Afanas'ev and Stesmans, 2000), and MgO's barriers on GaN are 2.3 eV for holes and 0.1 for electrons, against a measured 1.2 and 2.8 (Supardan and colleagues, 2019)."], "against_photoemission": "This very pair wasn't compared. In the check's Al₂O₃ on GaN, the insulator's conduction edge over the channel's valence edge is 0.13 eV above the median of 3 series of measurements (whose values span 0.8 eV), and the barrier for holes is within 0.1 eV of the median of 2 series of measurements (whose values span 0.8 eV). In the check's Al₀.₆₄Ti₀.₃₆O₁.₆₈ on GaN, the insulator's conduction edge over the channel's valence edge is 1.55 eV above one group's measured value, and the barrier for holes is 0.66 eV above one group's measured value. Nitrogen moves the valence edge, and this design may miss by another amount.", "percent_of_stacks_with_a_gap": 100.0, "channel_gap_ev": 3.154, "values": {"electron_barrier_ev": 1.951, "hole_barrier_ev": 0.647, "insulator_gap_ev": 5.752}, "standard_errors_of_sampling": {"electron_barrier_ev": 0.107, "hole_barrier_ev": 0.145, "insulator_gap_ev": 0.107}, "partly_crystallised_but_counted_with_the_rest": {"stacks": "0 of 10", "cells_of_the_glass": "0 of 6"}, "definitions": "The barrier for holes is the channel's valence edge less the insulator's, and that for electrons is the insulator's conduction edge less the channel's. By our own rule, the glass's valence edge passes over one filled level for every 20 anions, which in oxides usually puts it 0.2 to 0.7 eV under the highest, and with nitrogen can put it further. Its conduction edge passes over up to as many empty levels that are spread over fewer than ten atoms.", "run_times": ["r²SCAN and HSE06 on the channel's crystal in our DFT code (4 atoms): 11 s on 16 vCPUs (Intel Xeon).", "melt, quench and vibrations of the glass with PET-MAD, 6 runs (117 atoms): 1,244 to 2,709 s each on 4 vCPUs (AMD EPYC, Intel Xeon).", "r²SCAN relaxation of the glass in our DFT code, 6 runs (117 atoms): 104 to 461 s each on 16 vCPUs (AMD EPYC, Intel Xeon).", "levels of the glass in our DFT code, once with HSE06 and twice with dielectric-dependent PBE0, 6 runs (117 atoms): 221 to 596 s each on 16 vCPUs (AMD EPYC, Intel Xeon).", "melt and quench of the insulator on the channel with PET-MAD, 10 runs (298 atoms): 1,345 to 2,176 s each on 16 vCPUs (AMD EPYC).", "r²SCAN relaxation of the stack in our DFT code, 10 runs (388 atoms): 337 to 770 s each on 16 vCPUs (Intel Xeon)."]}